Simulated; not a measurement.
{"formula": "La2ZnSnSe5", "space_group": "Cmc2_1", "property": "effective masses", "method": {"name": "r²SCAN+rVV10 without spin–orbit coupling or phonons, as the bare bands' conductivity masses, averaged over each edge's carriers at 300 K", "program": "The DFT code and BoltzTraP2 26.3.1", "known_error": "In our tests against HSE06 with spin–orbit coupling, r²SCAN's mean masses were 8% off for the electrons of 12 semiconductors and 13% off for the holes of nine, which were mostly too light."}, "notes": ["A carrier's mass is the harmonic mean over directions.", "The distance to the next band is the least at one k-point, among the states within 0.1 eV of the edge.", "Coordinates of k are in the reciprocal axes of the conventional cell."], "caution": "The crystal's structure or ground state is in some doubt; see the notes after the results.", "values": {"electron_mass_mₑ": 1.2, "electron_masses_by_direction_mₑ": {"along a": 0.67, "along c": 1.8, "along b": 1.9}, "electron_density_of_states_mass_mₑ": 1.7, "effective_density_of_conduction_states_at_300_K_per_cm3": 5.5e+19, "conduction_bottom_at": "zone-boundary point k = (0, 1, 0)", "distance_to_the_next_conduction_band_eV": 0.09, "hole_mass_mₑ": 0.68, "hole_masses_by_direction_mₑ": {"along c": 0.61, "along a": 0.71, "along b": 0.74}, "hole_density_of_states_mass_mₑ": 1.0, "effective_density_of_valence_states_at_300_K_per_cm3": 2.6e+19, "valence_top_at": "near k = (0.28, 1, 0)", "distance_to_the_next_valence_band_eV": 0.38}, "structure": {"cell": {"a": 4.163, "b": 18.092, "c": 12.266}, "sites": [["La", "4a", 0, 0.1104, 0], ["La", "4a", 0, 0.1268, 0.3777], ["Zn", "4a", 0, 0.4443, 0.2336], ["Sn", "4a", 0, 0.2043, 0.6716], ["Se", "4a", 0, 0.0423, 0.629], ["Se", "4a", 0, 0.2863, 0.006], ["Se", "4a", 0, 0.3199, 0.3409], ["Se", "4a", 0, 0.3634, 0.6847], ["Se", "4a", 0, 0.4948, 0.9107]], "relaxed_in": "r²SCAN+rVV10", "starting_structure": "a calculated one from the Alexandria database"}, "ground_state": {"method": "r²SCAN+rVV10", "program": "dft", "energy_above_hull_meV_per_atom": 58, "magnetic_order": "none"}, "notes_on_the_results": {"notes": ["The remaining notes are on the crystal's structure and ground state.", "At its size, the gap in r²SCAN+rVV10 is typically 20 to 40% too narrow, by our tests, and can be under half the real one."]}, "run_times": {"this_property": ["r²SCAN+rVV10 single point with band energies, 7 runs (18 atoms, 80 k-points): from 13 s (bands at 2 k-points) to 3.1 min (bands at 237 k-points) on 16 vCPUs, summing to 9.4 min.", "BoltzTraP2, band interpolation and Boltzmann transport (18 atoms, 4 bands, 465 irreducible k-points): 11 s on 4 vCPUs (AMD EPYC).", "Together these used 2.5 vCPU-hours."]}}